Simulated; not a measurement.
{"fragment": "SiH3SiH", "formula": "Si2H4", "face": "HfSi(210)", "about": "Part of a network of reactions for the thermal atomic layer deposition of HfSi on itself. The slab was cut from the crystal at rev-vdW-DF2's lattice (a = 6.878, b = 3.778, c = 5.234 Å), and is 6.0 Å thick, with its lowest 42% of atoms held and Si outermost. In rev-vdW-DF2 it had the lowest surface energy of 39 endings of 9 low-index faces that aren't polar, each in its smallest cell, at chemical potentials midway between those of the film's equilibria with its two neighbouring solids. In rev-vdW-DF2's tests of this slab with Cl, CO and an adatom, a finer k-mesh than the energies' moved an energy of adsorption by up to 0.004 eV (0.2%), a wider cell (where the site was the same) by 0.009 eV (0.5%), and more held layers by 0.07 eV (4.1%), where the percentages are of those energies' mean size.", "method": "Plane-wave PAW DFT. rev-vdW-DF2 made the structures and vibrations, from starts that learned potentials proposed, and r²SCAN+rVV10, optB88-vdW and RPBE are single points on those structures. optB88-vdW is close kin to rev-vdW-DF2, so their agreement shows little, and RPBE has no dispersion, so it binds large fragments too weakly. A star marks what is adsorbed. Each fragment is alone in its cell on a clean face, where a film that grows is crowded and rough. Energies are electronic, with no zero-point energy unless they say so. The slab is Hf24Si24, with its lowest 20 atoms held, in a cell of 1.07 nm² by 22.5 Å, with a dipole correction. Its k-mesh is 2×2 shifted for structures and 3×3 for energies, which are extrapolated from a Gaussian smearing of 0.2 eV. Each energy had a search for lower electronic states. rev-vdW-DF2's also tested for a magnet, and the other methods have spin only where it found one. Free molecules and solids were relaxed in rev-vdW-DF2 too, in cells and meshes of their own, and each method has one cutoff for them and the slab. Atoms count as bonded within 1.22 times the sum of their covalent radii plus 0.1 Å, and hollows of different stacking aren't told apart. Wavenumbers are with the slab held still, so by the reduced mass the stretch of a bond to one of its atoms is too low, by up to about half where that atom is much the lighter.", "search": "The learned potential PET-MAD relaxed 40 starts, which were made by docking it at random sites. It then tried 16 changes to the lowest. Another learned potential relaxed 96 more starts. DFT relaxed 5 of the proposed structures.", "known_errors": ["Against 9 binding energies of H, O and small molecules on Ru, Rh and Ir, derived from measurements, the mean absolute error was 0.33 eV (29% of the mean size) in rev-vdW-DF2, 0.49 (43%) in r²SCAN+rVV10, 0.33 (29%) in optB88-vdW and 0.29 (25%) in RPBE. In rev-vdW-DF2, all of them were too strong. RPBE's error is mostly that of NH₃ and two alkanes, which it binds too weakly or not at all. In rev-vdW-DF2, 7 differences between them of over 0.2 eV (0.61 on average) were 25% off, and 100% had the right sign. So rev-vdW-DF2 missed our pass mark (0.2 eV and 25%, with differences under 50% off and 85% right in sign). Trends between faces are barely tested. No measured case had a halogen, a precursor or a large ligand, or was on Mo or a compound.", "A random 75 early fragments were searched again, about three times as hard and from another seed. In rev-vdW-DF2 that found a state over 0.1 eV lower (3% of a mean formation energy) in 6 of them, by at most 0.8 eV. The larger ones among them had had about 50 to 65 starts on PET-MAD, where later ones have 112."], "first_starts_that_became_something_else_on_PET-MAD": {"SiH2SiH* + H*": 4, "SiH2SiH2*": 1}, "formation_energy_eV": {"reaction": "2 SiH4(g) → SiH3SiH* + 2 H2(g)", "rev-vdW-DF2": -1.31, "r²SCAN+rVV10": -1.33, "optB88-vdW": -1.13, "RPBE": -0.45, "range": "0.88 eV, 83% of their mean size (0.20 eV without RPBE)", "signs": "agree"}, "in_rev-vdW-DF2": {"bonded": "Si to 2 Hf and 1 Si; Si to 2 Hf; H to 1 Hf", "bonds_to_the_slab_Å": {"Si1–Si(s)": [2.4], "Si1–Hf(s)": [2.65, 2.77], "Si3–Hf(s)": [2.78, 2.88], "H4–Hf(s)": [2.0]}, "own_bonds_Å": {"Si1–H2": 1.51, "Si1–Si3": 2.71, "Si3–H4": 1.65, "Si3–H5": 1.5, "Si3–H6": 1.5}, "bader_charge_e": -0.79, "bader_charges_e": {"Si1": 0.26, "H2": -0.6, "Si3": 1.48, "H4": -0.65, "H5": -0.64, "H6": -0.65}, "work_function_eV": {"clean": 4.4, "with_it": 4.76}, "d_band_centre_of_the_bonded_atoms_when_clean_eV": 1.4, "largest_move_of_a_slab_atom_Å": 0.13, "wavenumbers_cm-1": "108 164 178 234 252 296 427 444 475 517 670 795 885 1248 1443 2050 2068 2073", "poses_and_their_eV_above_it_on_the_structures_mesh": [["Si to 2 Hf and 1 Si; Si to 2 Hf; H to 1 Hf", 0.0], ["Si to 2 Hf and 1 Si; H to 1 Hf (×2); Si to 1 Hf", 0.03], ["Si to 2 Hf and 1 Si; H to 1 Hf (×3); Si to 2 Hf", 0.05], ["Si to 2 Hf and 1 Si (×2); H to 1 Hf (×3)", 0.18], ["Si to 1 Hf and 1 Si; Si to 2 Hf; H to 1 Hf (×2)", 0.32]], "structure_Å": "Si1 0.00 0.00 1.49; H2 -0.32 -0.61 2.83; Si3 -2.63 0.64 1.69; H4 -4.14 1.29 1.61; H5 -2.13 1.62 2.72; H6 -3.04 -0.58 2.45; Hf(s) -1.50 0.29 -0.83; Hf(s) 1.85 0.51 -0.34; Si(s) 0.22 -1.82 -0.06; Hf(s) -4.41 1.63 -0.35"}, "run_times": ["a search for a fragment's poses with the learned potential PET-MAD (54 atoms): 149 s on 16 vCPUs (Intel Xeon).", "relaxations with a learned potential, and not DFT (54 atoms): 11 s on one shared H100.", "rev-vdW-DF2 relaxation of a slab, 6 runs (48 to 54 atoms): 38 to 133 s each on 16 vCPUs (AMD EPYC, Intel Xeon).", "rev-vdW-DF2 single point on a slab, with a search for lower electronic states, 4 runs (48 to 54 atoms): 25 to 449 s each on 16 vCPUs (AMD EPYC, Intel Xeon).", "r²SCAN+rVV10 single point on a slab, with a search for lower electronic states, 2 runs (48 to 54 atoms): 90 to 192 s each on 16 vCPUs (AMD EPYC, Intel Xeon).", "optB88-vdW single point on a slab, with a search for lower electronic states, 2 runs (48 to 54 atoms): 50 to 51 s each on 16 vCPUs (AMD EPYC).", "RPBE single point on a slab, with a search for lower electronic states, 2 runs (48 to 54 atoms): 24 to 53 s each on 16 vCPUs (AMD EPYC, Intel Xeon).", "rev-vdW-DF2 force constants of an adsorbate by finite differences in the DFT code (54 atoms): 311 s on 16 vCPUs (AMD EPYC)."]}